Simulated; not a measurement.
{"formula": "GdPS", "space_group": "Pnma", "property": "infrared spectrum", "method": {"name": "r²SCAN, from the harmonic vibrations at Γ and the Born charges, with those charges from Berry phases, and with the electronic permittivity in PBEsol", "program": "dft", "known_error": "In our tests of r²SCAN on 200 measured infrared and Raman lines of 41 crystals, half of the frequencies were within 1.6% and nine in ten within 7%, soft ones worst, but no intensity was compared with a measurement; none of those tests was on a magnet."}, "notes": ["By symmetry, the optical modes are 11Ag + 7B1g + 11B2g + 7B3g, seen in Raman spectra alone; 10B1u + 6B2u + 10B3u, seen in infrared spectra alone; and 7Au, seen in neither.", "Only a few kinds of bond are examined in naming a mode's motion, so it may also stretch others.", "The magnetic order has less symmetry than the atoms, and the modes are averaged over its domains, so any splitting that it causes is left out.", "The lines are at their harmonic, transverse frequencies. Stability away from Γ wasn't calculated. Intensities are areas, averaged over directions and for a mole of the formula as it's written. A relative one has the largest as 100, and is null where symmetry forbids the line. Brackets give the direction of the field that is absorbed. Only the main shares of the kinetic energy are given.", "The remaining notes are on the crystal's structure and ground state.", "r²SCAN can choose the wrong magnetic order, or give one to a crystal that really has none."], "caution": "Some of these results are doubtful; see the notes after them.", "structure": {"cell": {"a": 5.442, "b": 5.391, "c": 16.828}, "sites": [["Gd", "4c", 0.0133, 0.25, 0.1475], ["Gd", "4c", 0.4852, 0.25, 0.8621], ["P", "8d", 0.2011, 0.5408, 0.9971], ["S", "4c", 0.0096, 0.25, 0.317], ["S", "4c", 0.4865, 0.25, 0.6889]], "relaxed_in": "r²SCAN", "starting_structure": "a measured one from the Crystallography Open Database"}, "values": {"infrared_active_lines": 26, "strongest_line_cm-1": 234, "its_intensity_km_per_mol": 309, "total_intensity_km_per_mol": 1023, "highest_polar_longitudinal_frequency_cm-1": 392, "lines": [{"frequency_cm-1": 44, "symmetry": "B1g", "relative_intensity": null, "raman_active": true, "kinetic_energy": "Gd 83%, S 16%"}, {"frequency_cm-1": 45, "symmetry": "Ag", "relative_intensity": null, "raman_active": true, "kinetic_energy": "Gd 84%, S 16%"}, {"frequency_cm-1": 55, "symmetry": "B1u (∥ c)", "relative_intensity": 0, "raman_active": false, "kinetic_energy": "Gd 74%, P 21%"}, {"frequency_cm-1": 56, "symmetry": "Au", "relative_intensity": null, "raman_active": false, "kinetic_energy": "Gd 73%, P 21%"}, {"frequency_cm-1": 72, "symmetry": "B2g", "relative_intensity": null, "raman_active": true, "kinetic_energy": "Gd 93%"}, {"frequency_cm-1": 74, "symmetry": "B3g", "relative_intensity": null, "raman_active": true, "kinetic_energy": "Gd 92%"}, {"frequency_cm-1": 84, "symmetry": "B2g", "relative_intensity": null, "raman_active": true, "kinetic_energy": "Gd 94%"}, {"frequency_cm-1": 86, "symmetry": "B3u (∥ a)", "relative_intensity": 0, "raman_active": false, "kinetic_energy": "Gd 92%"}, {"frequency_cm-1": 87, "symmetry": "Ag", "relative_intensity": null, "raman_active": true, "kinetic_energy": "Gd 97%"}, {"frequency_cm-1": 88, "symmetry": "B1u (∥ c)", "relative_intensity": 0, "raman_active": false, "kinetic_energy": "Gd 94%"}, {"frequency_cm-1": 91, "symmetry": "B3u (∥ a)", "relative_intensity": 0, "raman_active": false, "kinetic_energy": "Gd 81%, P 17%"}, {"frequency_cm-1": 98, "symmetry": "B2g", "relative_intensity": null, "raman_active": true, "kinetic_energy": "Gd 87%"}, {"frequency_cm-1": 108, "symmetry": "Au", "relative_intensity": null, "raman_active": false, "kinetic_energy": "Gd 58%, P 38%"}, {"frequency_cm-1": 109, "symmetry": "B2u (∥ b)", "relative_intensity": 11, "raman_active": false, "kinetic_energy": "P 72%, Gd 27%"}, {"frequency_cm-1": 111, "symmetry": "Ag", "relative_intensity": null, "raman_active": true, "kinetic_energy": "Gd 94%"}, {"frequency_cm-1": 113, "symmetry": "Au", "relative_intensity": null, "raman_active": false, "kinetic_energy": "Gd 51%, P 45%"}, {"frequency_cm-1": 115, "symmetry": "B3u (∥ a)", "relative_intensity": 2, "raman_active": false, "kinetic_energy": "Gd 63%, P 33%"}, {"frequency_cm-1": 116, "symmetry": "B2g", "relative_intensity": null, "raman_active": true, "kinetic_energy": "Gd 97%"}, {"frequency_cm-1": 117, "symmetry": "B1u (∥ c)", "relative_intensity": 1, "raman_active": false, "kinetic_energy": "Gd 58%, P 40%"}, {"frequency_cm-1": 117, "symmetry": "B3g", "relative_intensity": null, "raman_active": true, "kinetic_energy": "Gd 92%"}, {"frequency_cm-1": 117, "symmetry": "B2u (∥ b)", "relative_intensity": 2, "raman_active": false, "kinetic_energy": "Gd 80%, P 17%"}, {"frequency_cm-1": 122, "symmetry": "B1g", "relative_intensity": null, "raman_active": true, "kinetic_energy": "Gd 97%"}, {"frequency_cm-1": 123, "symmetry": "B3u (∥ a)", "relative_intensity": 10, "raman_active": false, "kinetic_energy": "Gd 48%, P 48%"}, {"frequency_cm-1": 125, "symmetry": "B1u (∥ c)", "relative_intensity": 0, "raman_active": false, "kinetic_energy": "Gd 62%, P 36%"}, {"frequency_cm-1": 133, "symmetry": "Ag", "relative_intensity": null, "raman_active": true, "kinetic_energy": "Gd 99%"}, {"frequency_cm-1": 148, "symmetry": "Au", "relative_intensity": null, "raman_active": false, "kinetic_energy": "P 97%"}, {"frequency_cm-1": 149, "symmetry": "B2u (∥ b)", "relative_intensity": 0, "raman_active": false, "kinetic_energy": "P 97%"}, {"frequency_cm-1": 202, "symmetry": "B1u (∥ c)", "relative_intensity": 94, "raman_active": false, "kinetic_energy": "P 37%, S 34%, Gd 29%"}, {"frequency_cm-1": 207, "symmetry": "Ag", "relative_intensity": null, "raman_active": true, "kinetic_energy": "S 85%"}, {"frequency_cm-1": 207, "symmetry": "B3u (∥ a)", "relative_intensity": 62, "raman_active": false, "kinetic_energy": "S 87%"}, {"frequency_cm-1": 221, "symmetry": "Au", "relative_intensity": null, "raman_active": false, "kinetic_energy": "P 81%, S 17%"}, {"frequency_cm-1": 226, "symmetry": "B2u (∥ b)", "relative_intensity": 1, "raman_active": false, "kinetic_energy": "P 95%"}, {"frequency_cm-1": 232, "symmetry": "B3u (∥ a)", "relative_intensity": 0, "raman_active": false, "kinetic_energy": "S 75%, P 15%"}, {"frequency_cm-1": 233, "symmetry": "B1g", "relative_intensity": null, "raman_active": true, "kinetic_energy": "P 66%, S 30%"}, {"frequency_cm-1": 234, "symmetry": "Ag", "relative_intensity": null, "raman_active": true, "kinetic_energy": "S 98%"}, {"frequency_cm-1": 234, "symmetry": "B2u (∥ b)", "relative_intensity": 100, "raman_active": false, "kinetic_energy": "S 82%, Gd 16%"}, {"frequency_cm-1": 234, "symmetry": "B3g", "relative_intensity": null, "raman_active": true, "kinetic_energy": "P 99%"}, {"frequency_cm-1": 234, "symmetry": "B1g", "relative_intensity": null, "raman_active": true, "kinetic_energy": "S 54%, P 33%"}, {"frequency_cm-1": 235, "symmetry": "B2g", "relative_intensity": null, "raman_active": true, "kinetic_energy": "S 96%"}, {"frequency_cm-1": 235, "symmetry": "B1u (∥ c)", "relative_intensity": 2, "raman_active": false, "kinetic_energy": "S 97%"}, {"frequency_cm-1": 238, "symmetry": "Ag", "relative_intensity": null, "raman_active": true, "kinetic_energy": "S 50%, P 46%"}, {"frequency_cm-1": 240, "symmetry": "B3u (∥ a)", "relative_intensity": 1, "raman_active": false, "kinetic_energy": "S 60%, P 32%"}, {"frequency_cm-1": 246, "symmetry": "B3g", "relative_intensity": null, "raman_active": true, "kinetic_energy": "S 87%"}, {"frequency_cm-1": 247, "symmetry": "B2g", "relative_intensity": null, "raman_active": true, "kinetic_energy": "P 78%, S 20%"}, {"frequency_cm-1": 249, "symmetry": "B1g", "relative_intensity": null, "raman_active": true, "kinetic_energy": "P 99%"}, {"frequency_cm-1": 249, "symmetry": "B3g", "relative_intensity": null, "raman_active": true, "kinetic_energy": "P 92%"}, {"frequency_cm-1": 250, "symmetry": "B3u (∥ a)", "relative_intensity": 33, "raman_active": false, "kinetic_energy": "S 90%"}, {"frequency_cm-1": 251, "symmetry": "Au", "relative_intensity": null, "raman_active": false, "kinetic_energy": "S 76%, P 18%"}, {"frequency_cm-1": 252, "symmetry": "B1u (∥ c)", "relative_intensity": 4, "raman_active": false, "kinetic_energy": "S 65%, P 34%"}, {"frequency_cm-1": 253, "symmetry": "Ag", "relative_intensity": null, "raman_active": true, "kinetic_energy": "S 99%"}, {"frequency_cm-1": 256, "symmetry": "B1u (∥ c)", "relative_intensity": 0, "raman_active": false, "kinetic_energy": "S 82%"}, {"frequency_cm-1": 256, "symmetry": "B2g", "relative_intensity": null, "raman_active": true, "kinetic_energy": "S 85%"}, {"frequency_cm-1": 259, "symmetry": "B3u (∥ a)", "relative_intensity": 4, "raman_active": false, "kinetic_energy": "S 60%, P 35%"}, {"frequency_cm-1": 261, "symmetry": "Ag", "relative_intensity": null, "raman_active": true, "kinetic_energy": "P 51%, S 43%"}, {"frequency_cm-1": 270, "symmetry": "B2g", "relative_intensity": null, "raman_active": true, "kinetic_energy": "S 80%, Gd 16%"}, {"frequency_cm-1": 273, "symmetry": "Au", "relative_intensity": null, "raman_active": false, "kinetic_energy": "S 92%"}, {"frequency_cm-1": 273, "symmetry": "B3g", "relative_intensity": null, "raman_active": true, "kinetic_energy": "S 93%"}, {"frequency_cm-1": 286, "symmetry": "B1u (∥ c)", "relative_intensity": 0, "raman_active": false, "kinetic_energy": "S 96%"}, {"frequency_cm-1": 287, "symmetry": "B2g", "relative_intensity": null, "raman_active": true, "kinetic_energy": "S 91%"}, {"frequency_cm-1": 293, "symmetry": "B1g", "relative_intensity": null, "raman_active": true, "kinetic_energy": "S 97%"}, {"frequency_cm-1": 295, "symmetry": "B2u (∥ b)", "relative_intensity": 2, "raman_active": false, "kinetic_energy": "S 95%"}, {"frequency_cm-1": 364, "symmetry": "Ag", "relative_intensity": null, "raman_active": true, "kinetic_energy": "P 100%", "motion": "stretches P–P"}, {"frequency_cm-1": 364, "symmetry": "B2g", "relative_intensity": null, "raman_active": true, "kinetic_energy": "P 99%", "motion": "stretches P–P"}, {"frequency_cm-1": 391, "symmetry": "B1u (∥ c)", "relative_intensity": 0, "raman_active": false, "kinetic_energy": "P 100%", "motion": "stretches P–P"}, {"frequency_cm-1": 391, "symmetry": "B3u (∥ a)", "relative_intensity": 0, "raman_active": false, "kinetic_energy": "P 100%", "motion": "stretches P–P"}, {"frequency_cm-1": 406, "symmetry": "B2g", "relative_intensity": null, "raman_active": true, "kinetic_energy": "P 100%", "motion": "stretches P–P"}, {"frequency_cm-1": 406, "symmetry": "Ag", "relative_intensity": null, "raman_active": true, "kinetic_energy": "P 100%", "motion": "stretches P–P"}, {"frequency_cm-1": 427, "symmetry": "B3g", "relative_intensity": null, "raman_active": true, "kinetic_energy": "P 100%", "motion": "stretches P–P"}, {"frequency_cm-1": 427, "symmetry": "B1g", "relative_intensity": null, "raman_active": true, "kinetic_energy": "P 100%", "motion": "stretches P–P"}]}, "ground_state": {"method": "r²SCAN", "program": "dft", "energy_above_hull_meV_per_atom": 0, "magnetic_order": "antiferromagnetic"}, "notes_on_the_results": {"notes": ["HSE06 gave no electronic permittivity. The response to a field didn't converge with the k-points of our usual mesh, and no finer one was run. So PBEsol stood in for HSE06. In our tests PBEsol+U's value was 8 to 34% above HSE06's in seven magnets, and 81% in one with a narrow gap, so it doesn't compare well with another crystal's in HSE06.", "The second strongest line, at 202 cm⁻¹, is 94% as strong as the strongest, so a small error could make them change places.", "The Born charges, as means over directions and each element's atoms, are 3.72 for Gd, −1.09 for P and −2.63 for S. A line's dipole needn't follow from the mean Born charges, since their principal values run from −1.48 to −0.62 for P.", "The remaining notes are on the crystal's structure and ground state.", "Learned potentials relaxed some other structures of this formula and put them higher, and DFT didn't calculate them, so one may still be lower.", "At its size, the gap in r²SCAN is typically 20 to 40% too narrow, by our tests, and can be under half the real one."]}, "run_times": {"this_property": ["r²SCAN finite-difference Γ-point phonons with their ground state (48 atoms, 48 k-points, spin-polarised): 17 h on 16 vCPUs (Intel Xeon).", "r²SCAN single point with Berry-phase polarisation, 73 runs (48 atoms, 75 k-points, spin-polarised): 2.6 to 10 min each on 16 vCPUs, summing to 5.8 h.", "HSE06 single point (48 atoms, 8 k-points, spin-polarised): 91 s on 16 vCPUs (AMD EPYC).", "HSE06 DFPT permittivity and Born charges with their ground state (48 atoms, 8 k-points, spin-polarised): 8.3 h on 32 vCPUs (Intel Xeon).", "PBEsol single point, 2 runs (48 atoms, spin-polarised): 18 s (16 k-points) and 78 s (48 k-points) on 16 vCPUs.", "PBEsol single point with band energies, 2 runs (48 atoms, 48 k-points, spin-polarised): 2.6 min (bands at 50 k-points) and 6.6 min (bands at 127 k-points) on 16 vCPUs (Intel Xeon).", "PBEsol DFPT permittivity and Born charges with their ground state (48 atoms, 48 k-points, further k-points of its own for the field's response, spin-polarised): 57 min on 16 vCPUs (Intel Xeon).", "Together these used 652 vCPU-hours."]}}